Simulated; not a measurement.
{"formula": "NiRuF6", "space_group": "R-3", "property": "lattice thermal conductivity", "of": {"temperature_K": 600}, "method": {"name": "the phonons' Boltzmann equation with three-phonon, four-phonon and isotope scattering but none by spins, and wave-like tunnelling between branches, on forces from r²SCAN+U", "program": "The DFT code, phono3py 4.13 and FourPhonon 1.3, with our own scripts for the force constants", "known_error": "Our test against measurement left out runs that failed such a check."}, "notes": ["The crystal is taken as perfectly ordered, and any mixing of its elements on one kind of site, as in a solid solution, would usually lower the conductivity, and greatly if their masses differ widely.", "Wavevectors q are in the reciprocal axes of the conventional cell.", "The remaining notes are on the crystal's structure and ground state.", "r²SCAN+U can choose the wrong magnetic order, or give one to a crystal that really has none."], "caution": "Some of these results are doubtful; see the notes after them.", "structure": {"cell": {"a": 4.946, "c": 13.698}, "sites": [["Ni", "3a", 0, 0, 0], ["Ru", "3b", 0, 0, 0.5], ["F", "18f", 0.009, 0.3608, 0.2492]], "relaxed_in": "r²SCAN+U (U = 2.4 eV on Ni)", "starting_structure": "a calculated one, made by putting other elements into a structure from the Materials Project or the Crystallography Open Database and relaxing it with the learned potential PET-OMat"}, "values": {"conductivity_W_per_m_K": null}, "ground_state": {"method": "r²SCAN+U", "program": "dft", "energy_above_hull_meV_per_atom": 0, "magnetic_order": "antiferromagnetic"}, "notes_on_the_results": {"notes": ["The conductivity isn't settled, since the fitted force constants miss the cubic forces by 31.4%, where the limit is 25%. That is a failure of the fit, which in a magnet or a metal can come of the electrons changing their state as the atoms move.", "The solution itself came to 3.60 W/(m K), as a mean over directions. That and the figures below may be far off, and count as no values. The force constants were fitted to the forces in 84 randomly displaced supercells, with Born charges found by perturbation theory with PBEsol+U, on the crystal as relaxed in that, with a U of 6.2 eV on Ni and 3.5 eV on Ru.", "By direction, the solution came to 3.15 W/(m K) in the plane of a and b, and 4.48 along c.", "The forces are those of the antiferromagnetic state that was calculated, at 0 K. Its spins then have less symmetry than the crystal, so the fit averages the force constants over their domains, and misses the harmonic forces by 3.0%. Heat that the spins carry is left out, and so is their scattering of phonons. That scattering would lower the lattice's part, above all where the spins are disordered. In our test at 300 K, MnF₂, MnO and MnTe, and NiO and Fe₂O₃ with a U, came out at 0.7 to 1.4 times their measured conductivities, but Cr₂O₃ at 3.4 times.", "The heat capacity is 3.25 MJ/(m³ K). In displacements as large as classical thermal motion's, the cubic forces are 27% of the harmonic ones. The strongest bonds set that figure, which says little of a loosely held atom. Over all the modes, most of which carry little heat, the phonons' widths are on average 6.5% of their frequencies. Four-phonon collisions make 15% of the scattering of those that carry the heat.", "Half of the heat is carried by phonons below 70 cm⁻¹, and nine tenths below 219, in a spectrum that reaches 675. Half is carried by free paths of over 8.0 nm, in modes that hold 2.3% of the heat capacity. Half is carried by phonons that are faster than 3.0 km/s, and half by those that live longer than 2.6 ps. These medians follow whichever modes still carry the heat, so more scattering can raise them.", "By frequency, in steps of 50 cm⁻¹ from zero, the shares of the heat are 31, 43, 10, 5, 1, 2 and 3%, with 4% above 350. By branch, counted from the lowest at each wavevector, the first 6 carry 33, 30, 18, 1, 1 and 3%, and the other 18 together 14%.", "These are the 8 modes with the largest shares of the heat on this mesh of 1,089 wavevectors, each with its number of equivalent wavevectors, its frequency, speed and lifetime, and their joint share: branch 2 at q = (1/11, 0, 0), ×6, 19 cm⁻¹, 3.9 km/s, 24 ps, 4.8%; branch 1 at q = (1/11, 0, 0), ×6, 18 cm⁻¹, 4.1 km/s, 13 ps, 2.7%; branch 3 at q = (1/11, 0, 0), ×6, 30 cm⁻¹, 4.9 km/s, 8.6 ps, 2.7%; branch 2 at q = (0, 1/11, 1/3), ×6, 26 cm⁻¹, 3.2 km/s, 13 ps, 1.8%; branch 3 at q = (0, 0, 1/3), ×2, 39 cm⁻¹, 4.7 km/s, 12 ps, 1.6%; branch 2 at q = (1/11, 1/11, 1/3), ×6, 37 cm⁻¹, 3.7 km/s, 8.8 ps, 1.2%; branch 3 at q = (1/11, 0, 1/3), ×6, 49 cm⁻¹, 4.6 km/s, 4.5 ps, 1.2%; branch 1 at q = (0, 1/11, 1/3), ×6, 23 cm⁻¹, 2.5 km/s, 13 ps, 1.1%. The modes nearest Γ also stand for the longer waves that the mesh misses, so their shares, and those of the lowest frequencies, depend on the mesh. The four-phonon rates are sampled at random, so the lifetime and share of a mode that is scattered mostly that way can be far off.", "It would be 16% higher without four-phonon scattering, the same with one isotope of each element, and 1% lower by relaxation times, which treat every collision as resisting the flow. Tunnelling between modes gives 16% of it, or 0.58 W/(m K), which is left out of the shares of the heat above. Our own correction for the longest sound waves, which phono3py's mesh samples poorly, gives 7% of the conductivity. In grains of 100 nm, whose walls scatter every phonon, it is 3.20 W/(m K), or 89% as much. That includes 0.58 W/(m K) of tunnelling, which was calculated again with the walls' scattering added to the modes' widths. Of the heat in those grains, tunnelling aside, half is carried below 76 cm⁻¹ and nine tenths below 273, and the lowest three branches carry 79%. With tunnelling, the conductivity within such a grain is 2.81 W/(m K) along a, 2.81 along b and 3.97 along c. Tunnelling isn't calculated again for the mean values without four-phonon scattering and with one isotope of each element, but is held at 0.58 W/(m K).", "By the fitted force constants, the lowest optical mode at Γ is 141 cm⁻¹, with 100% of its kinetic energy on F; and the lowest mode of the waves that double the cell, at q = (0, 1/2, 1), is 77 cm⁻¹, with 42% of its kinetic energy on Ru, 34% on F and 25% on Ni. A mode can be low because its atoms are heavy, so these shares needn't show which atom is held most loosely.", "At 600 K its phonons are strongly damped. Heat then also shifts their frequencies, which is left out, and can change the value by a third or more.", "A separate calculation of its harmonic spectrum, by frozen waves, found no imaginary mode at its own wavevectors.", "The remaining notes are on the crystal's structure and ground state.", "In its magnetic order, a distortion strains the crystal by up to 0.8% and shifts atoms by up to 0.02 Å, which is averaged out in the structure that is given.", "The crystal has moments on Ru, which has no U, and in our tests on such compounds the gap in r²SCAN+U was typically a third of HSE06's.", "The ground state leaves out spin–orbit coupling, which is strong on Ru, and can change or remove the moments, and with them the order and any gap."]}, "run_times": {"this_property": ["Drawing of randomly displaced supercells: 2 s on 4 vCPUs (AMD EPYC).", "r²SCAN+U single point, 88 runs (spin-polarised): from 29 s (48 atoms, 12 k-points) to 3.9 min (80 atoms, 18 k-points) on 16 vCPUs (AMD EPYC), summing to 2.1 h.", "PBEsol+U single point, 4 runs (16 atoms, spin-polarised): from 10 s (24 k-points, light settings) to 18 s (60 k-points) on 4 vCPUs (AMD EPYC), summing to 53 s.", "PBEsol+U single point (16 atoms, 200 k-points, spin-polarised): 19 s on 16 vCPUs (AMD EPYC).", "PBEsol+U search for the lowest filling of the orbitals, 2 runs (16 atoms, 18 k-points, spin-polarised, light settings): 9 to 66 s each on 4 vCPUs (AMD EPYC).", "PBEsol+U relaxation (16 atoms, 60 k-points, spin-polarised, 7 steps): 20 s on 16 vCPUs (AMD EPYC).", "PBEsol+U single point with band energies, 3 runs (16 atoms, 200 k-points, spin-polarised): from 18 s (bands at 45 k-points) to 28 s (bands at 191 k-points) on 16 vCPUs (AMD EPYC), summing to 69 s.", "PBEsol+U DFPT permittivity and Born charges with their ground state (16 atoms, 72 k-points, further k-points of its own for the field's response, spin-polarised): 1.9 min on 16 vCPUs (AMD EPYC).", "phono3py and FourPhonon, phonon Boltzmann transport with three-phonon scattering and randomly sampled four-phonon processes, after a fit of force constants to given forces (8 atoms, 1,089 three-phonon q-points): 3.4 min on 16 vCPUs (AMD EPYC).", "Together these used 36 vCPU-hours."]}}